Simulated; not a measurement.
{"fragment": "CHCCCH", "formula": "C4H2", "face": "IrSi(011)", "about": "Part of a network of reactions for the thermal atomic layer deposition of IrSi on itself. The slab was cut from the crystal at rev-vdW-DF2's lattice (a = 5.556, b = 3.295, c = 6.265 Å), and is 7.4 Å thick, with its lowest 50% of atoms held and Si outermost. In rev-vdW-DF2 it had the lowest surface energy, by only 1 to 3%, of 38 endings of 9 low-index faces that aren't polar, each in its smallest cell, at chemical potentials midway between those of the film's equilibria with its two neighbouring solids. In rev-vdW-DF2's tests of this slab with Cl, CO and an adatom, a finer k-mesh than the energies' moved an energy of adsorption by up to 0.03 eV (1.6%), and more held layers by 0.07 eV (4.1%), where the percentages are of those energies' mean size.", "method": "Plane-wave PAW DFT. rev-vdW-DF2 made the structures and vibrations, from starts that learned potentials proposed, and r²SCAN+rVV10, optB88-vdW and RPBE are single points on those structures. optB88-vdW is close kin to rev-vdW-DF2, so their agreement shows little, and RPBE has no dispersion, so it binds large fragments too weakly. A star marks what is adsorbed. Each fragment is alone in its cell on a clean face, where a film that grows is crowded and rough. Energies are electronic, with no zero-point energy unless they say so. The slab is Ir48Si48, with its lowest 48 atoms held, in a cell of 1.57 nm² by 22.5 Å, with a dipole correction. Its k-mesh is 2×2 shifted for structures and 2×2 shifted for energies, which are extrapolated from a Gaussian smearing of 0.2 eV. Each energy had a search for lower electronic states. rev-vdW-DF2's also tested for a magnet, and the other methods have spin only where it found one. Free molecules and solids were relaxed in rev-vdW-DF2 too, in cells and meshes of their own, and each method has one cutoff for them and the slab. Atoms count as bonded within 1.22 times the sum of their covalent radii plus 0.1 Å, and hollows of different stacking aren't told apart. Wavenumbers are with the slab held still, so by the reduced mass the stretch of a bond to one of its atoms is too low, by up to about half where that atom is much the lighter.", "search": "The learned potential PET-MAD relaxed 112 starts, which were made by docking it at random sites. It then tried 64 changes to the lowest. Another learned potential relaxed 144 more starts. DFT relaxed 5 of the proposed structures.", "known_errors": ["Against 9 binding energies of H, O and small molecules on Ru, Rh and Ir, derived from measurements, the mean absolute error was 0.33 eV (29% of the mean size) in rev-vdW-DF2, 0.49 (43%) in r²SCAN+rVV10, 0.33 (29%) in optB88-vdW and 0.29 (25%) in RPBE. In rev-vdW-DF2, all of them were too strong. RPBE's error is mostly that of NH₃ and two alkanes, which it binds too weakly or not at all. In rev-vdW-DF2, 7 differences between them of over 0.2 eV (0.61 on average) were 25% off, and 100% had the right sign. So rev-vdW-DF2 missed our pass mark (0.2 eV and 25%, with differences under 50% off and 85% right in sign). Trends between faces are barely tested. No measured case had a halogen, a precursor or a large ligand, or was on Mo or a compound.", "A random 75 early fragments were searched again, about three times as hard and from another seed. In rev-vdW-DF2 that found a state over 0.1 eV lower (3% of a mean formation energy) in 6 of them, by at most 0.8 eV. The larger ones among them had had about 50 to 65 starts on PET-MAD, where later ones have 112."], "adsorption_energy_eV": {"reaction": "CHCCCH(g) → CHCCCH*", "rev-vdW-DF2": -3.05, "r²SCAN+rVV10": -3.5, "optB88-vdW": -2.81, "RPBE": -2.0, "range": "1.50 eV, 53% of their mean size (0.69 eV without RPBE)", "signs": "agree"}, "formation_energy_eV": {"reaction": "4 CH4(g) → CHCCCH* + 7 H2(g)", "rev-vdW-DF2": 5.8, "r²SCAN+rVV10": 6.23, "optB88-vdW": 5.9, "RPBE": 7.01, "range": "1.21 eV, 19% of their mean size (0.43 eV without RPBE)", "signs": "agree"}, "desorption": {"about": "Whole, by detailed balance with an ideal gas, assuming that every collision sticks with no barrier, on 15 sites a nm². It may react sooner. The adsorbate's atoms vibrate harmonically on a rigid slab, with imaginary modes and those under 50 cm⁻¹ raised to that, which understates the entropy of what is loosely bound.", "°C": [200, 300, 400], "rev-vdW-DF2_zero_point_change_on_adsorbing_eV": 0.1, "free_energy_of_adsorption_at_10_Pa_eV": {"rev-vdW-DF2": [-1.64, -1.35, -1.06], "r²SCAN+rVV10": [-2.09, -1.8, -1.51], "optB88-vdW": [-1.39, -1.1, -0.81], "RPBE": [-0.59, -0.29, 0.0]}, "log10_rate_constant_per_s": {"rev-vdW-DF2": [-13.4, -7.8, -3.9], "r²SCAN+rVV10": [-18.2, -11.8, -7.3], "optB88-vdW": [-10.8, -5.7, -2.1], "RPBE": [-2.2, 1.4, 4.0], "range": [16.0, 13.2, 11.3], "range_without_RPBE": [7.4, 6.1, 5.2]}}, "in_rev-vdW-DF2": {"bonded": "C to 1 Ir and 1 Si (×2); C to 2 Ir; C to 1 Si", "bonds_to_the_slab_Å": {"C1–Si(s)": [1.88], "C1–Ir(s)": [2.31], "C3–Ir(s)": [2.09, 2.33], "C4–Ir(s)": [2.13], "C4–Si(s)": [2.39], "C5–Si(s)": [1.85]}, "own_bonds_Å": {"C1–H2": 1.1, "C1–C3": 1.39, "C3–C4": 1.36, "C4–C5": 1.34, "C5–H6": 1.09}, "bader_charge_e": -1.54, "bader_charges_e": {"C1": -0.65, "H2": 0.06, "C3": -0.18, "C4": -0.24, "C5": -0.62, "H6": 0.08}, "work_function_eV": {"clean": 4.95, "with_it": 4.72}, "d_band_centre_of_the_bonded_atoms_when_clean_eV": -2.11, "largest_move_of_a_slab_atom_Å": 0.28, "wavenumbers_cm-1": "166 254 299 334 394 438 471 613 646 681 841 855 1052 1127 1358 1694 3001 3077", "poses_and_their_eV_above_it_on_the_structures_mesh": [["C to 1 Si (×2); C to 1 Ir (×2)", -0.02], ["C to 1 Ir and 1 Si (×2); C to 2 Ir; C to 1 Si", 0.0], ["C to 1 Ir and 1 Si (×2); C to 2 Ir; C to 1 Si", 0.09], ["C to 1 Si; C to 1 Ir and 1 Si (×2); C to 1 Ir", 0.23], ["C to 1 Ir and 1 Si (×2); C to 1 Ir (×2)", 0.56]], "structure_Å": "C1 0.00 0.00 1.30; H2 0.70 0.15 2.13; C3 -0.90 1.04 1.05; C4 -1.31 2.29 1.38; C5 -1.41 3.55 1.84; H6 -0.96 3.94 2.75; Ir(s) 0.54 0.85 -0.78; Si(s) 0.22 -1.46 0.13; Ir(s) -2.10 1.74 -0.52; Si(s) -1.97 4.29 0.24"}, "run_times": ["a search for a fragment's poses with the learned potential PET-MAD (102 atoms): 977 s on 16 vCPUs (Intel Xeon).", "relaxations with a learned potential, and not DFT (102 atoms): 21 s on one shared H100.", "rev-vdW-DF2 relaxation of a slab, 6 runs (96 to 102 atoms): 55 to 170 s each on 16 vCPUs (AMD EPYC, Intel Xeon).", "rev-vdW-DF2 single point on a slab, with a search for lower electronic states, 4 runs (96 to 102 atoms): 24 to 264 s each on 16 vCPUs (AMD EPYC).", "r²SCAN+rVV10 single point on a slab, with a search for lower electronic states, 2 runs (96 to 102 atoms): 126 to 487 s each on 16 vCPUs (AMD EPYC).", "optB88-vdW single point on a slab, with a search for lower electronic states, 2 runs (96 to 102 atoms): 24 to 56 s each on 16 vCPUs (AMD EPYC).", "RPBE single point on a slab, with a search for lower electronic states, 2 runs (96 to 102 atoms): 22 to 26 s each on 16 vCPUs (AMD EPYC).", "rev-vdW-DF2 force constants of an adsorbate by finite differences in the DFT code (102 atoms): 768 s on 16 vCPUs (AMD EPYC)."]}